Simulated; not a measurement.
{"formula": "Ta0.75Nb2.25Sn", "space_group": "Pm-3n", "property": "random alloy", "of": {"alloy": "(Ta1-xNbx)3Sn", "x": 0.75}, "method": {"name": "r²SCAN on a special quasirandom cell of 64 atoms, at 0 K and without the entropy of mixing", "program": "The DFT code, and icet 4.0 for the arrangement", "known_error": "We have no test on such alloys, and in our tests on eight alloys of two metals, the mixing energy missed the measured or fitted one by 17 meV per atom on average, and by 48 in Cu–Au."}, "notes": ["The formation energy is relative to bcc Nb, bcc Ta and grey Sn.", "r²SCAN puts grey tin, the reference for Sn, about 0.1 eV per atom too far below white tin, the metal (against the real difference in Mehl et al., arXiv:2010.07168). So a metal's formation energy can be about 0.1 eV too high for each Sn atom, as our fit to measured intermetallics also finds, with a wide scatter. That changes its energy above the hull only where elemental Sn is a competing phase."], "structure": {"cell": {"a": 5.302}, "sites": [[{"Ta": 0.25, "Nb": 0.75}, "6c", 0.25, 0, 0.5], ["Sn", "2a", 0, 0, 0]], "relaxed_in": "r²SCAN", "starting_structure": "one between the relaxed Ta3Sn and Nb3Sn, both begun in the structure of Ta3Sn, which is a measured one from the Crystallography Open Database"}, "values": {"mixing_energy_meV_per_atom": 0.1, "interaction_parameter_eV_per_shared_site": 0.001, "formation_energy_eV_per_atom": -0.191, "net_spin_moment_μB_per_atom": 0.0, "density_g_per_cm3": 10.33, "volume_Å3_per_atom": 18.62, "volume_above_vegards_law_percent": 0.0}, "ground_state": {"method": "r²SCAN", "program": "dft", "energy_above_hull_meV_per_atom": 3}, "notes_on_the_results": {"notes": ["The mixing energy takes the end members on the cell's own k-points, and would be 0.2 meV per atom with them on their usual meshes. In our tests on small cells of metals, the k-points left errors of up to 4 meV per atom in the mixing energy.", "The cell's spins were started in the ferromagnetic order that was found for Nb3Sn. No other start was tried, so a lower state may exist, and a real alloy's spins may be disordered. The mixing energy is taken from each end member's own lowest state, which for Ta3Sn has no moments.", "The cell ended with next to no moment.", "The structure is the supercell's average, in Ta3Sn's symmetry, and the atoms lie up to 0.06 Å from its sites. A learned potential took the relaxation's first steps, and DFT finished it."]}, "run_times": {"this_property": ["r²SCAN single point, 8 runs: from 3 s (8 atoms, 256 k-points, light settings) to 27 s (16 atoms, 128 k-points, spin-polarised, light settings) on 4 vCPUs, summing to 92 s.", "r²SCAN single point (8 atoms, 256 k-points, spin-polarised, light settings): 3 s on one H100 GPU.", "r²SCAN single point, 2 runs (16 atoms, 128 k-points, spin-polarised, light settings): 7 to 11 s each on 16 vCPUs (Intel Xeon).", "r²SCAN relaxation (8 atoms, 256 k-points, 4 steps): 11 s on 4 vCPUs (Intel Xeon Platinum 8488C).", "r²SCAN single point with band energies, 2 runs (8 atoms, 500 k-points, bands at 68 k-points): 10 to 11 s each on 4 vCPUs.", "r²SCAN single point with density of states (8 atoms, 128 k-points, 1,024-point k-mesh for the density of states): 10 s on 4 vCPUs (Intel Xeon Platinum 8488C).", "r²SCAN+SOC single point with density of states (8 atoms, 128 k-points, 1,024-point k-mesh for the density of states): 16 s on 4 vCPUs (Intel Xeon 6975P-C).", "The learned potential PET-MAD, first guess at the structure, which DFT may not use (8 atoms): 7 s on 4 vCPUs (AMD EPYC).", "r²SCAN single point, 9 runs: from 4 s (8 atoms, 54 k-points, spin-polarised) to 19 s (8 atoms, 256 k-points, spin-polarised, light settings) on 4 vCPUs (AMD EPYC), summing to 88 s.", "r²SCAN single point, 4 runs: from 4 s (16 atoms, 128 k-points, spin-polarised, light settings) to 5.9 min (64 atoms, 96 k-points) on 16 vCPUs, summing to 7.7 min.", "r²SCAN relaxation (8 atoms, 256 k-points, spin-polarised, 4 steps): 9 s on 4 vCPUs (AMD EPYC).", "r²SCAN relaxation, 2 runs (64 atoms, 45 k-points, spin-polarised, 5 steps): 19 to 24 min each on 16 vCPUs (Intel Xeon).", "r²SCAN single point with band energies, 2 runs (8 atoms, 686 k-points, bands at 68 k-points, spin-polarised): 12 to 14 s each on 16 vCPUs (Intel Xeon).", "The learned potential PET-OMat, relaxations of the shaken end members, with the choice of their supercell (64 atoms): 26 s on 4 vCPUs (AMD EPYC).", "icet and the learned potential PET-OMat, search for a special quasirandom structure, and its relaxation to start DFT from (64 atoms): 21 s on 4 vCPUs (AMD EPYC).", "Together these used 14 vCPU-hours and 3 s of an H100.", "Of these, the runs added for a random alloy's supercell (methods run: r²SCAN, a learned potential) used 14 vCPU-hours and 3 s of an H100.", "A calculation may also rest on runs that weren't added for it.", "Its runs, timed or not, include those on its pure end members."]}}